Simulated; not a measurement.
{"formula": "Rb2NaMnBr6", "space_group": "Fm-3m", "property": "magnetic ordering temperature, exchange couplings and magnons", "method": {"name": "r²SCAN linear response, with a classical Monte Carlo", "program": "The DFT code and UppASD 6.0.2"}, "notes": ["The spins are turned slightly, with all the electrons free to relax, and the energy is mapped on E = −Σ J e·e over pairs of unit vectors, so a positive J favours parallel spins.", "The response leaves out the U with which the crystal was relaxed.", "The Curie–Weiss temperature is much rougher than an ordering temperature, and can have the wrong sign where couplings compete.", "A coupling's neighbours are the number of such pairs that an atom of its first site has, on average.", "The remaining notes are on the crystal's structure and ground state.", "r²SCAN+U+rVV10 can choose the wrong magnetic order, or give one to a crystal that really has none."], "caution": "Some of these results are doubtful; see the notes after them.", "values": {"curie_temperature_K": 190, "mean_field_temperature_K": 238, "curie_weiss_temperature_K": 238, "model_keeps_the_order": true, "magnon_bandwidth_meV": 41, "spin_wave_stiffness_meV_Å2": 300, "exchange_stiffness_pJ_per_m": 1.6, "mean_spins_with_what_they_induce_μB": {"Mn": 4.0}, "chief_couplings": [{"pair": "Mn–Mn", "distance_Å": 7.59, "neighbours": 12, "J_meV": 5.13}, {"pair": "Mn–Mn", "distance_Å": 10.73, "neighbours": 6, "J_meV": -0.12}, {"pair": "Mn–Mn", "distance_Å": 15.17, "neighbours": 12, "J_meV": 0.05}]}, "structure": {"cell": {"a": 10.73}, "sites": [["Rb", "8c", 0.25, 0.25, 0.25], ["Na", "4a", 0, 0, 0], ["Mn", "4b", 0.5, 0.5, 0.5], ["Br", "24e", 0.2612, 0, 0]], "relaxed_in": "r²SCAN+U+rVV10 (U = 1.7 eV on Mn)", "starting_structure": "a calculated one from the Alexandria database"}, "ground_state": {"method": "r²SCAN+U+rVV10", "program": "dft", "energy_above_hull_meV_per_atom": 49, "magnetic_order": "ferromagnetic"}, "notes_on_the_results": {"notes": ["An oxide or a halide without a gap is often a false metal, whose couplings can be far from the real crystal's.", "In this calculation it is a metal.", "All of one atom's couplings add up to: Mn +61.5 meV. The model fades them out between 12 and 24 Å, and each sum is of the faded ones, though the chief couplings are given whole.", "In the model this order is stable against every small turn, so no spiral, canting or other order lies lower.", "The magnons are from linear spin-wave theory without anisotropy. The higher magnons would be broadened by the electrons' spin flips.", "The response is on a k-mesh of 343 points, with a smearing of 0.1 eV.", "A metal's distant couplings converge slowly. In our test on 142 metals of up to 16 atoms, by the force theorem, a k-mesh 1.5 times as fine, with the couplings faded out by 36 Å, changed the mean-field temperature by a median 1%. It changed those stiffnesses and magnon speeds that we would give as values by a median 3%, and one in ten by over 14%, and it reversed the order's stability against small turns in 9 of the metals.", "The remaining notes are on the crystal's structure and ground state.", "The Mn ions lie on a symmetry axis and, by a rough count from the net moment, may have their d level partly filled. Uniform strains that split it led to no clearly lower state, but no run started from a Jahn–Teller distortion that alternates from ion to ion. So r²SCAN+U+rVV10 could have missed a gap that needs such a distortion, or an order of the orbitals or charges.", "The crystal comes out as a metal with its U, which suits insulators: a U favours moments, and an order of charges or orbitals that would open a gap can be missed."]}, "run_times": {"this_property": ["r²SCAN single point (10 atoms, 4×4×4 k-mesh, spin-polarised, light settings): 13 s on 4 vCPUs (Intel Xeon).", "r²SCAN single point with exchange couplings (10 atoms, 7×7×7 k-mesh, spin-polarised): 6.6 min on 4 vCPUs (Intel Xeon).", "UppASD, classical Heisenberg Monte Carlo temperature scan with the model's ground state and spin waves (1 spin and 100 couplings per cell, supercells of some thousands of spins): 2.1 min on 2 vCPUs (AMD EPYC).", "Together these used 31 vCPU-minutes."]}}